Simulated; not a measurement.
{"formula": "Cs2BeBr4", "space_group": "Pnma", "property": "electric field gradients and quadrupole couplings", "method": {"name": "r²SCAN+rVV10", "program": "dft", "known_error": "In our tests on 74 crystals, 83 quadrupole couplings of various elements lay typically 10% from the measured ones, and within 25% four times in five, though small ones can be far off."}, "notes": ["The gradients are for atoms at rest. Vzz is the tensor's principal value of largest size. A coupling is the size of eQVzz/h, for the isotope's tabulated quadrupole moment Q (Stone, IAEA, INDC(NDS)-0833, 2021). A site's number counts its element's sites in the structure's order.", "The remaining notes are on the crystal's structure and ground state.", "The gap of a halide in r²SCAN+rVV10 is typically 25 to 35% too narrow, by our tests."], "caution": "Some of these results are doubtful; see the notes after them.", "structure": {"cell": {"a": 10.041, "b": 7.443, "c": 12.92}, "sites": [["Cs", "4c", 0.0285, 0.25, 0.1691], ["Cs", "4c", 0.3502, 0.25, 0.895], ["Be", "4c", 0.2529, 0.25, 0.5815], ["Br", "4c", 0.1939, 0.25, 0.4183], ["Br", "4c", 0.4706, 0.25, 0.6048], ["Br", "8d", 0.1695, 0.0095, 0.6535]], "relaxed_in": "r²SCAN+rVV10", "starting_structure": "a guess, made by putting other elements into another crystal's structure, and relaxing or resizing it with learned potentials"}, "values": {"sites": {"Cs1": {"Vzz_1e21_V_per_m2": -3.37, "asymmetry": 0.03, "isotope": "133Cs", "quadrupole_coupling_size_MHz": 0.28, "highest_NQR_line_MHz": 0.06}, "Cs2": {"Vzz_1e21_V_per_m2": -1.93, "asymmetry": 0.38, "isotope": "133Cs", "quadrupole_coupling_size_MHz": 0.16, "highest_NQR_line_MHz": 0.034}, "Be": {"Vzz_1e21_V_per_m2": 0.022, "asymmetry": 0.82, "isotope": "9Be", "quadrupole_coupling_size_MHz": 0.028, "highest_NQR_line_MHz": 0.015}, "Br1": {"Vzz_1e21_V_per_m2": 18.4, "asymmetry": 0.07, "Vzz_axis": "towards a neighbouring Be", "isotope": "79Br", "quadrupole_coupling_size_MHz": 137, "highest_NQR_line_MHz": 68.6}, "Br2": {"Vzz_1e21_V_per_m2": 18.7, "asymmetry": 0.01, "Vzz_axis": "towards a neighbouring Be", "isotope": "79Br", "quadrupole_coupling_size_MHz": 139, "highest_NQR_line_MHz": 69.6}, "Br3": {"Vzz_1e21_V_per_m2": 17.7, "asymmetry": 0.03, "Vzz_axis": "towards a neighbouring Be", "isotope": "79Br", "quadrupole_coupling_size_MHz": 132, "highest_NQR_line_MHz": 65.9}}}, "ground_state": {"method": "r²SCAN+rVV10", "program": "dft", "energy_above_hull_meV_per_atom": 0, "magnetic_order": "none"}, "notes_on_the_results": {"notes": ["By Löwdin's projections, Br1's p orbital along the axis of Vzz holds 1.64 electrons, and the two across it 1.84 each on average; Br2's p orbital along the axis of Vzz holds 1.65 electrons, and the two across it 1.84 each on average; Br3's p orbital along the axis of Vzz holds 1.64 electrons, and the two across it 1.84 each on average. These counts move charge from anions to cations, so they compare only between sites with like neighbours, and to about 0.03 electron. In our tests an imbalance of under 0.2 electron followed the gradient poorly.", "Where the asymmetry is near 1, Vzz's sign and axis say little."]}, "run_times": {"this_property": ["r²SCAN+rVV10 single point with electric field gradients (28 atoms, 54 k-points): 25 s on 16 vCPUs (Intel Xeon).", "r²SCAN+rVV10 single point (28 atoms, 54 k-points): 52 s on 16 vCPUs (Intel Xeon).", "Together these used 21 vCPU-minutes."]}}